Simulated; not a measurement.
{"formula": "Nb2CrFe", "space_group": "Fm-3m", "property": "magnetocrystalline anisotropy and orbital moments", "method": {"name": "r²SCAN with spin–orbit coupling, in the projected form, by second variation, summed by tetrahedra", "program": "dft", "known_error": "On 20 ferromagnetic metals in our tests, given their measured structures and orders, it had the measured easy direction for 16 and the anisotropy constant within a factor of two for 10, but another order can reverse its sign. r²SCAN has no unique form for spins that can tilt. On 60 random magnets with small cells, in the DFT code but with smearing, older PAW data and coarser k-meshes, the spin–orbit part in its multicollinear form, which we trust less, differed from the projected form's by a median of 21%, and had the other sign for 6. In the projected form, second variation came within 10% of self-consistent runs for 56 of the 58 of those that had both."}, "notes": ["The anisotropy is for 0 K, and includes the dipolar energy. We haven't tested the orbital moments against measurements.", "The remaining notes are on the crystal's structure and ground state.", "r²SCAN puts the magnetic metals Cr, Fe and Co too low in energy beside many of their compounds, so one that has been made can seem unstable, most of all where that element is among its competing phases.", "r²SCAN can give a metal moments that are too large, or that the real one lacks, and can choose the wrong order."], "values": {"anisotropy_constant_MJ_per_m3": 0.05, "anisotropy_energy_meV_per_magnetic_atom": 0.018, "easy_axis": "c", "direction_is_clear_of_the_k_point_error": true, "orbital_moments_μB": {"spins along c": {"Cr": -0.005, "Fe": 0.028}, "spins along a": {"Cr": -0.006, "Fe": 0.026}}}, "structure": {"cell": {"a": 6.141}, "sites": [["Nb", "8c", 0.25, 0.25, 0.25], ["Cr", "4a", 0, 0, 0], ["Fe", "4b", 0.5, 0.5, 0.5]], "relaxed_in": "r²SCAN", "starting_structure": "a calculated one from the Alexandria database"}, "ground_state": {"method": "r²SCAN", "program": "dft", "energy_above_hull_meV_per_atom": 132, "magnetic_order": "antiferromagnetic"}, "notes_on_the_results": {"notes": ["In the calculated order, spins are opposed in 2/3 of the Fe–Fe pairs at 4.34 Å and in none at 6.14 Å. The real crystal's pattern can be another.", "Spin–orbit coupling is added to the collinear state by second variation. In r²SCAN the spin moments within atomic spheres are Cr ±0.32, Fe ±1.41 μB. The magnetic atoms are taken to be those of Fe.", "The easy axis is c. Spins at right angles to it, along a, cost 0.0182 meV per magnetic atom more, so K = 0.050 MJ/m³, to within about 0.015 from the k-points and how they are summed. The order has less symmetry than the crystal, and this is for the domain whose spins are reversed by the shortest step along [011] and kept by that along [110].", "In meV per magnetic atom, the energy along a less that along c is made of +0.0244 from spin–orbit coupling in second variation with smearing, +0.0047 from removing the smearing and −0.0109 from the dipolar fields between the atoms (without a sample's shape). Half the change in each element's spin–orbit energy is Nb +0.0076, Cr +0.0191, Fe −0.0017. That splits what two elements cause together equally between them, and would add up to the first part if second order were exact.", "Orbital moments are means over a site's atoms, projected on orthogonalised (Löwdin) atomic orbitals, in second variation, and positive where parallel to the atom's spin.", "The dipolar part is summed over the spin density of the run without spin–orbit coupling. It leaves out each atom's field on itself, taking an atom to be all the points that lie nearest to it. With touching spheres as the atoms, it would be −0.0106 meV per magnetic atom, in place of −0.0109.", "In its projected form, r²SCAN sees the spin density only along the direction that is being tested, so a tilt of the spins away from that direction has no exchange field.", "The finest k-mesh has 3,456 points. The directions' energies are summed on it by tetrahedra, which have no smearing but converge more slowly with the k-mesh. The density, the spin and orbital moments and the elements' shares have a Gaussian smearing of 0.1 eV. The PAW data and the cutoff, of 561 eV, are the defaults of the DFT code."]}, "run_times": {"this_property": ["r²SCAN single point (8 atoms, 432 k-points, spin-polarised): 27 s on 4 vCPUs (Intel Xeon).", "NumPy and SciPy, dipolar sum over the spin density: 4 s on 4 vCPUs (Intel Xeon).", "r²SCAN single point with force-theorem magnetic anisotropy, continued from the converged state (8 atoms, 432 k-points, 3,456-point k-mesh for the non-self-consistent bands, spin-polarised): 3.6 min on 4 vCPUs (Intel Xeon).", "Together these used 16 vCPU-minutes."]}}